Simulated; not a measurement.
{"series": "Wet etching by H₂O₂, keeping its O–O bond, with 3 further water molecules: Si–OSiH₃, with OH or CH₃ on the centre", "what_changes": "the number of CH₃ groups on the centre", "about": "These values are gathered from the members' own records, and the series may have further members that aren't given here. A pair of members is compared in the methods that have both. The methods disagree on it if two put it in opposite orders, each by more than any stated margin, and it's otherwise too close to tell if one is within that margin. Signs are counted likewise. A percentage is null where the mean size is within the margin. Agreement between methods doesn't show that they're right.", "quantities": [{"quantity": "the free-energy barrier at 25 °C, in kJ/mol, as the largest rise from the separate reactants, their complex or an intermediate", "methods_and_checks": ["Each cluster is a free molecule, whose name gives the bond that breaks after a dash, or as atoms 1 and 2 of its SMILES, and one step's rate isn't a film's etch rate. The functionals' values are def2-TZVPD single points by PySCF 2.15.1, in SMD water unless another continuum is named, on B3LYP-D4's structures, which a learned potential proposed, and with B3LYP-D4's vibrations. Any CCSD(T) is Psi4 1.11's DLPNO, with MP2's correction to the basis limit and ωB97M-V's solvation. The separate reactants are the cluster alone, and the etchant with its waters, each at 1 mol/L but for water, which is pure. Every method's barrier is along the path whose top is the lowest found by ωB97M-V, though it may start from a minimum beside that path, and every method's highest free energy is on that same path, which needn't be the lowest by the other methods. These calculations missed their check against measurements. ωB97M-V's barriers are 13 kJ/mol (17%) off on average for molecules in water, and order 49 of 53 clearly different pairs rightly, but its differences are about as far off as the measured ones are large. Against films' etch rates it's 27 kJ/mol (30%) off for Si, Ge and their compounds, and 44 (54%) too low for metals' oxides. It orders only 24 of 35 clear pairs of films rightly, and wrongly makes nitride faster than silica in dilute HF, and Ge slower than Si in H₂O₂."], "members": [{"member": "Si(OH)₃–OSiH₃", "note": "Associative.", "ωB97M-V": 89.8, "PBE0-D3(BJ)": 94.7, "r²SCAN-D4": 85.5, "LC-ωPBE-D3(BJ)": 97.7, "CCSD(T)": 98.2, "ωB97M-V in C-PCM": 88.4}, {"member": "Si(CH₃)(OH)₂–OSiH₃", "note": "Associative.", "ωB97M-V": 101.7, "PBE0-D3(BJ)": 96.4, "r²SCAN-D4": 84.6, "LC-ωPBE-D3(BJ)": 104.0, "ωB97M-V in C-PCM": 101.1}, {"member": "Si(CH₃)₃–OSiH₃", "note": "Associative.", "ωB97M-V": 136.5, "PBE0-D3(BJ)": 136.7, "r²SCAN-D4": 122.9, "LC-ωPBE-D3(BJ)": 140.3, "ωB97M-V in C-PCM": 149.2}], "agreement": {"margin": 4.0, "all methods": {"on_each_member's_sign": {"agree": 3, "disagree": 0}, "on_each_pair's_order": {"agree": 2, "disagree": 0, "too_close_to_tell": 1}}, "PBE0-D3(BJ) against ωB97M-V": {"on_each_member's_sign": {"agree": 3, "disagree": 0}, "on_each_pair's_order": {"agree": 2, "disagree": 0, "too_close_to_tell": 1}, "mean_difference": -0.0667, "mean_absolute_difference_as_percent_of_the_mean_size": 3.2, "mean_absolute_difference_in_changes_between_members_as_percent_of_their_mean_size": 21.8}, "r²SCAN-D4 against ωB97M-V": {"on_each_member's_sign": {"agree": 3, "disagree": 0}, "on_each_pair's_order": {"agree": 2, "disagree": 0, "too_close_to_tell": 1}, "mean_difference": -11.7, "mean_absolute_difference_as_percent_of_the_mean_size": 10.7, "mean_absolute_difference_in_changes_between_members_as_percent_of_their_mean_size": 27.4}, "LC-ωPBE-D3(BJ) against ωB97M-V": {"on_each_member's_sign": {"agree": 3, "disagree": 0}, "on_each_pair's_order": {"agree": 3, "disagree": 0}, "mean_difference": 4.67, "mean_absolute_difference_as_percent_of_the_mean_size": 4.3, "mean_absolute_difference_in_changes_between_members_as_percent_of_their_mean_size": 12.0}, "ωB97M-V in C-PCM against ωB97M-V": {"on_each_member's_sign": {"agree": 3, "disagree": 0}, "on_each_pair's_order": {"agree": 3, "disagree": 0}, "mean_difference": 3.57, "mean_absolute_difference_as_percent_of_the_mean_size": 4.5, "mean_absolute_difference_in_changes_between_members_as_percent_of_their_mean_size": 30.2}}}, {"quantity": "the path's highest free energy above the separate reactants at 25 °C, in kJ/mol", "methods_and_checks": ["Each cluster is a free molecule, whose name gives the bond that breaks after a dash, or as atoms 1 and 2 of its SMILES, and one step's rate isn't a film's etch rate. The functionals' values are def2-TZVPD single points by PySCF 2.15.1, in SMD water unless another continuum is named, on B3LYP-D4's structures, which a learned potential proposed, and with B3LYP-D4's vibrations. Any CCSD(T) is Psi4 1.11's DLPNO, with MP2's correction to the basis limit and ωB97M-V's solvation. The separate reactants are the cluster alone, and the etchant with its waters, each at 1 mol/L but for water, which is pure. Every method's barrier is along the path whose top is the lowest found by ωB97M-V, though it may start from a minimum beside that path, and every method's highest free energy is on that same path, which needn't be the lowest by the other methods. These calculations missed their check against measurements. ωB97M-V's barriers are 13 kJ/mol (17%) off on average for molecules in water, and order 49 of 53 clearly different pairs rightly, but its differences are about as far off as the measured ones are large. Against films' etch rates it's 27 kJ/mol (30%) off for Si, Ge and their compounds, and 44 (54%) too low for metals' oxides. It orders only 24 of 35 clear pairs of films rightly, and wrongly makes nitride faster than silica in dilute HF, and Ge slower than Si in H₂O₂."], "members": [{"member": "Si(OH)₃–OSiH₃", "ωB97M-V": 89.8, "PBE0-D3(BJ)": 94.7, "r²SCAN-D4": 85.5, "LC-ωPBE-D3(BJ)": 97.7, "CCSD(T)": 98.2, "ωB97M-V in C-PCM": 88.4}, {"member": "Si(CH₃)(OH)₂–OSiH₃", "ωB97M-V": 101.7, "PBE0-D3(BJ)": 96.4, "r²SCAN-D4": 84.6, "LC-ωPBE-D3(BJ)": 104.0, "ωB97M-V in C-PCM": 101.1}, {"member": "Si(CH₃)₃–OSiH₃", "ωB97M-V": 136.5, "PBE0-D3(BJ)": 136.7, "r²SCAN-D4": 122.9, "LC-ωPBE-D3(BJ)": 140.3, "ωB97M-V in C-PCM": 149.2}], "agreement": {"margin": 4.0, "all methods": {"on_each_member's_sign": {"agree": 3, "disagree": 0}, "on_each_pair's_order": {"agree": 2, "disagree": 0, "too_close_to_tell": 1}}, "PBE0-D3(BJ) against ωB97M-V": {"on_each_member's_sign": {"agree": 3, "disagree": 0}, "on_each_pair's_order": {"agree": 2, "disagree": 0, "too_close_to_tell": 1}, "mean_difference": -0.0667, "mean_absolute_difference_as_percent_of_the_mean_size": 3.2, "mean_absolute_difference_in_changes_between_members_as_percent_of_their_mean_size": 21.8}, "r²SCAN-D4 against ωB97M-V": {"on_each_member's_sign": {"agree": 3, "disagree": 0}, "on_each_pair's_order": {"agree": 2, "disagree": 0, "too_close_to_tell": 1}, "mean_difference": -11.7, "mean_absolute_difference_as_percent_of_the_mean_size": 10.7, "mean_absolute_difference_in_changes_between_members_as_percent_of_their_mean_size": 27.4}, "LC-ωPBE-D3(BJ) against ωB97M-V": {"on_each_member's_sign": {"agree": 3, "disagree": 0}, "on_each_pair's_order": {"agree": 3, "disagree": 0}, "mean_difference": 4.67, "mean_absolute_difference_as_percent_of_the_mean_size": 4.3, "mean_absolute_difference_in_changes_between_members_as_percent_of_their_mean_size": 12.0}, "ωB97M-V in C-PCM against ωB97M-V": {"on_each_member's_sign": {"agree": 3, "disagree": 0}, "on_each_pair's_order": {"agree": 3, "disagree": 0}, "mean_difference": 3.57, "mean_absolute_difference_as_percent_of_the_mean_size": 4.5, "mean_absolute_difference_in_changes_between_members_as_percent_of_their_mean_size": 30.2}}}, {"quantity": "the free energy of the whole reaction with the neutral reagent, between separate molecules with no explicit water at 25 °C, in kJ/mol", "methods_and_checks": ["Each cluster is a free molecule, whose name gives the bond that breaks after a dash, or as atoms 1 and 2 of its SMILES, and one step's rate isn't a film's etch rate. The functionals' values are def2-TZVPD single points by PySCF 2.15.1, in SMD water unless another continuum is named, on B3LYP-D4's structures, which a learned potential proposed, and with B3LYP-D4's vibrations. Any CCSD(T) is Psi4 1.11's DLPNO, with MP2's correction to the basis limit and ωB97M-V's solvation. The separate reactants are the cluster alone, and the etchant with its waters, each at 1 mol/L but for water, which is pure.", "Against eight measured equilibria, ωB97M-V's net reactions are 28 kJ/mol (109%) too favourable for the four in which HF replaces a borate's OH, and 6 (47%) off on average for the rest."], "members": [{"member": "Si(OH)₃–OSiH₃", "ωB97M-V": 28.5, "PBE0-D3(BJ)": 30.2, "r²SCAN-D4": 25.7, "LC-ωPBE-D3(BJ)": 32.7, "CCSD(T)": 29.8, "ωB97M-V in C-PCM": 28.2}, {"member": "Si(CH₃)(OH)₂–OSiH₃", "ωB97M-V": 25.6, "PBE0-D3(BJ)": 27.2, "r²SCAN-D4": 23.1, "LC-ωPBE-D3(BJ)": 29.5, "CCSD(T)": 27.0, "ωB97M-V in C-PCM": 26.1}, {"member": "Si(CH₃)₃–OSiH₃", "ωB97M-V": 20.1, "PBE0-D3(BJ)": 22.4, "r²SCAN-D4": 17.8, "LC-ωPBE-D3(BJ)": 24.7, "CCSD(T)": 21.1, "ωB97M-V in C-PCM": 21.1}], "agreement": {"margin": 4.0, "all methods": {"on_each_member's_sign": {"agree": 3, "disagree": 0}, "on_each_pair's_order": {"agree": 2, "disagree": 0, "too_close_to_tell": 1}}, "PBE0-D3(BJ) against ωB97M-V": {"on_each_member's_sign": {"agree": 3, "disagree": 0}, "on_each_pair's_order": {"agree": 2, "disagree": 0, "too_close_to_tell": 1}, "mean_difference": 1.87, "mean_absolute_difference_as_percent_of_the_mean_size": 7.5, "mean_absolute_difference_in_changes_between_members_as_percent_of_their_mean_size": 8.3}, "r²SCAN-D4 against ωB97M-V": {"on_each_member's_sign": {"agree": 3, "disagree": 0}, "on_each_pair's_order": {"agree": 2, "disagree": 0, "too_close_to_tell": 1}, "mean_difference": -2.53, "mean_absolute_difference_as_percent_of_the_mean_size": 10.2, "mean_absolute_difference_in_changes_between_members_as_percent_of_their_mean_size": 6.0}, "LC-ωPBE-D3(BJ) against ωB97M-V": {"on_each_member's_sign": {"agree": 3, "disagree": 0}, "on_each_pair's_order": {"agree": 2, "disagree": 0, "too_close_to_tell": 1}, "mean_difference": 4.23, "mean_absolute_difference_as_percent_of_the_mean_size": 17.1, "mean_absolute_difference_in_changes_between_members_as_percent_of_their_mean_size": 8.3}, "CCSD(T) against ωB97M-V": {"on_each_member's_sign": {"agree": 3, "disagree": 0}, "on_each_pair's_order": {"agree": 2, "disagree": 0, "too_close_to_tell": 1}, "mean_difference": 1.23, "mean_absolute_difference_as_percent_of_the_mean_size": 5.0, "mean_absolute_difference_in_changes_between_members_as_percent_of_their_mean_size": 4.8}, "ωB97M-V in C-PCM against ωB97M-V": {"on_each_member's_sign": {"agree": 3, "disagree": 0}, "on_each_pair's_order": {"agree": 2, "disagree": 0, "too_close_to_tell": 1}, "mean_difference": 0.4, "mean_absolute_difference_as_percent_of_the_mean_size": 2.4, "mean_absolute_difference_in_changes_between_members_as_percent_of_their_mean_size": 15.5}}}]}